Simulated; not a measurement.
{"formula": "BiMgO(PO4)", "space_group": "P2_1/c", "property": "electronic permittivity and Born charges", "method": {"name": "HSE06 perturbation theory, with the ions held, on the structure from r²SCAN", "program": "dft", "known_error": "In our tests of HSE06 on 19 crystals without moments, the electronic permittivity was typically 2% from the measured one, and at worst 35% too low."}, "notes": ["The indices and the reflectance, at normal incidence, hold well below the gap and above the vibrations, and the polarisability is by Clausius and Mossotti's relation. A single permittivity is a mean over directions, and the single index and the reflectance follow from the mean electronic permittivity. The principal indices are listed lowest first, and the birefringence is their spread.", "Tensors have x along a and y in the plane of a and b, and a Born tensor is that of the atom at its site's listed position, with a row for each direction of the field. An element's sites are numbered in the structure's order.", "The structure's stability wasn't tested in HSE06.", "The values leave out spin–orbit coupling.", "The remaining notes are on the crystal's structure and ground state.", "With spin–orbit coupling a gap in r²SCAN is usually too narrow, so it needn't be nearer the real one than the gap without."], "structure": {"cell": {"a": 5.245, "b": 11.228, "c": 7.515, "beta": 113.67}, "sites": [["Bi", "4e", 0.0754, 0.0977, 0.1897], ["Mg", "4e", 0.4426, 0.084, 0.8141], ["P", "4e", 0.199, 0.6515, 0.9781], ["O", "4e", 0.1185, 0.1711, 0.6142], ["O", "4e", 0.2389, 0.025, 0.9846], ["O", "4e", 0.28, 0.5793, 0.1669], ["O", "4e", 0.2958, 0.5827, 0.838], ["O", "4e", 0.3304, 0.7233, 0.5178]], "relaxed_in": "r²SCAN", "starting_structure": "a guess, made by putting other elements into another crystal's structure, and relaxing or resizing it with learned potentials"}, "values": {"electronic_permittivity": 3.38, "refractive_index": 1.84, "principal_refractive_indices": [1.785, 1.85, 1.883], "birefringence": 0.098, "reflectance_below_the_gap": 0.087, "electronic_polarisability_Å3_per_formula_unit": 10.7, "electronic_permittivity_tensor": [[3.25, 0, -0.11], [0, 3.55, 0], [-0.11, 0, 3.36]], "born_charges_e": [{"site": "Bi", "mean": 4.0, "tensor": [[3.63, -0.35, -0.38], [-0.74, 4.56, -0.05], [-0.26, -0.2, 3.81]]}, {"site": "Mg", "mean": 2.29, "tensor": [[2.66, 0.15, 0.19], [0.09, 2.06, 0.02], [0.11, -0.05, 2.13]]}, {"site": "P", "mean": 3.61, "tensor": [[2.69, -0.12, -0.44], [-0.64, 4.21, 0.15], [-0.6, -0.22, 3.94]]}, {"site": "O1", "mean": -1.82, "tensor": [[-1.77, 0.07, -0.32], [-0.15, -2.08, -0.29], [-0.28, -0.16, -1.6]]}, {"site": "O2", "mean": -2.04, "tensor": [[-2.14, 0.08, 0.38], [-0.07, -1.76, -0.71], [0.27, -0.74, -2.22]]}, {"site": "O3", "mean": -2.05, "tensor": [[-2.08, -0.04, 0.43], [-0.02, -1.65, 0.73], [0.61, 0.72, -2.42]]}, {"site": "O4", "mean": -2.03, "tensor": [[-1.6, 0.23, 0.5], [0.34, -2.34, -0.93], [0.52, -1.11, -2.15]]}, {"site": "O5", "mean": -1.96, "tensor": [[-1.39, 0.08, -0.36], [-0.06, -3.01, -0.06], [-0.36, -0.07, -1.49]]}]}, "ground_state": {"method": "r²SCAN", "program": "dft", "energy_above_hull_meV_per_atom": 0, "magnetic_order": "none"}, "notes_on_the_results": {"notes": ["The remaining notes are on the crystal's structure and ground state.", "Without spin–orbit coupling, a wide gap in r²SCAN of an oxide of Bi is typically within about 10% of the measured edge of absorption."]}, "run_times": {"this_property": ["HSE06 single point (32 atoms, 8 k-points): 17 s on 16 vCPUs (AMD EPYC).", "HSE06 DFPT permittivity and Born charges with their ground state (32 atoms, 8 k-points, further k-points of its own for the field's response): 7.5 min on 16 vCPUs (Intel Xeon).", "Together these used 2.1 vCPU-hours."]}}